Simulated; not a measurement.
{"formula": "TiTaMoCo", "space_group": "F-43m", "property": "Bader charges", "method": {"name": "r²SCAN, with Bader's analysis of the density", "program": "our DFT code", "known_error": "In our tests on over 100 crystals, our DFT code's and VASP's mean charges of an element differed by 0.01 e in the median, and by about 0.3 e at most, in perchlorates, where our DFT code's match a calculation with all the electrons."}, "notes": ["A Bader charge is not an oxidation state: in a salt it's usually smaller, and in an alloy it also counts how the atoms share the space.", "Our own script averages the atoms' charges, and gives any maximum of the density on a bond between two like atoms of a non-metal or metalloid to those atoms.", "Electrons between the atoms, as in an electride, count as an atom's unless the density has a maximum there.", "The values leave out spin–orbit coupling.", "The remaining notes are on the crystal's structure and ground state.", "r²SCAN puts the magnetic metals Cr, Fe and Co too low in energy beside many of their compounds, so one that has been made can seem unstable, most of all where that element is among its competing phases.", "r²SCAN can give a metal moments that are too large, or that the real one lacks, and can choose the wrong order."], "structure": {"cell": {"a": 6.203}, "sites": [["Ti", "4a", 0, 0, 0], ["Ta", "4b", 0.5, 0.5, 0.5], ["Mo", "4c", 0.25, 0.25, 0.25], ["Co", "4d", 0.75, 0.75, 0.75]], "relaxed_in": "r²SCAN", "starting_structure": "a calculated one from the Alexandria database"}, "values": {"mean_charges_e": {"Ti": 1.29, "Ta": 0.62, "Mo": -0.95, "Co": -0.96}, "mean_basin_volumes_Å3": {"Ti": 9.8, "Ta": 15.6, "Mo": 19.0, "Co": 15.3}}, "ground_state": {"method": "r²SCAN", "program": "our DFT code", "energy_above_hull_meV_per_atom": 94, "magnetic_order": "antiferromagnetic"}, "run_times": {"this_property": ["Our DFT code, r²SCAN single point with Bader charges (8 atoms, 720 k-points, spin-polarised): 1.8 min on 4 vCPUs (Intel Xeon)."]}}